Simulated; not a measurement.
{"formula": "CaZn2Sn2", "space_group": "P2_1/m", "property": "orbital make-up of the electronic states", "method": {"name": "r²SCAN, with Löwdin's projections of the states", "program": "our DFT code", "known_error": "In our tests on 61 crystals, our DFT code and VASP agreed within 0.05 eV on a centre and 1 point on a share nine times in ten, but another choice of orbitals often changes a share by 10 to 60% of itself, and typically moves a centre by 0.1 eV, or by 0.3 for an early metal's d and 0.7 for a metal's p."}, "notes": ["Our DFT code projects the states on free atoms' orbitals, made orthogonal by Löwdin's method, and our own script averages over energy, so counts and shares are approximate.", "A shell's centre is the mean energy of the middle 80% of its filled states, over all its element's atoms, and its marks are the means around their 10% and 90% points. Its count includes its share of the bonds, so a formally empty shell has one too.", "In our tests against measurement (in arXiv:1505.05245 and arXiv:2007.11150), r²SCAN put the d states of Zn and Cd 1.6 to 3.2 eV too high.", "Energies are from the Fermi level, and states are counted down to −17 eV. A shell may have gaps between its marks, so its centre is a mean and needn't be a level. Weight in a distant band can pull a mark far out, and the centre too.", "Densities of states are of both spins, and are converged to about 5%, except beside narrow peaks and in dips. Those at the Fermi level are averaged over about 0.1 eV, so beside a steep edge they take in its tail.", "The rest of the states lies in shells that aren't named, such as most elements' outer s, or in no orbital, as between the atoms. Most metals' empty p shells aren't projected on, so their neighbours' counts and shares take in part of that weight.", "The empty d shell of Ca is projected on for the shares, and not for the counts.", "The d shell of Ca is wide enough to take in part of the neighbours' states, so its weight at the Fermi level can be too high.", "These states are calculated without spin–orbit coupling, which would split Sn 5p.", "The remaining notes are on the crystal's structure and ground state.", "r²SCAN puts grey tin, the reference for Sn, about 0.1 eV per atom too far below white tin, the metal (against the real difference in Mehl et al., arXiv:2010.07168). So a metal's formation energy can be about 0.1 eV too high for each Sn atom, as our fit to measured intermetallics also finds, with a wide scatter. That changes its energy above the hull only where elemental Sn is a competing phase."], "values": {"filled_shells": {"Zn 3d": {"electrons_per_atom": 10.0, "centre_eV": -8.04, "lower_mark_eV": -8.3, "upper_mark_eV": -7.7}, "Sn 5s": {"electrons_per_atom": 1.7, "centre_eV": -7.75, "lower_mark_eV": -10.2, "upper_mark_eV": -3.1}, "Sn 5p": {"electrons_per_atom": 3.7, "centre_eV": -3.1, "lower_mark_eV": -7.0, "upper_mark_eV": -0.9}}, "states_at_the_fermi_level_per_eV_per_atom": 0.15, "mean_states_per_eV_per_atom_in_ranges_from_the_fermi_level": {"−1.5 to 0 eV": 0.29, "−0.3 to 0 eV": 0.16, "0 to 0.3 eV": 0.16, "0 to 1.5 eV": 0.41}, "shares_at_the_fermi_level_percent": {"Sn 5p": 53, "Ca 3d": 17, "Sn 5s": 8, "Zn 3d": 1, "the rest": 21}, "states_at_the_fermi_level_per_eV_per_atom_of_its_element": {"Ca 3d": 0.13, "Zn 3d": 0.005, "Sn 5s": 0.029, "Sn 5p": 0.19}}, "structure": {"cell": {"a": 4.643, "b": 4.444, "c": 11.259, "beta": 90.96}, "sites": [["Ca", "2e", 0.2125, 0.25, 0.2478], ["Zn", "2e", 0.2495, 0.25, 0.64], ["Zn", "2e", 0.8099, 0.25, 0.9973], ["Sn", "2e", 0.3099, 0.25, 0.8683], ["Sn", "2e", 0.7462, 0.25, 0.5043]], "relaxed_in": "r²SCAN", "starting_structure": "a guess, made by putting other elements into another crystal's structure, and relaxing or resizing it with learned potentials"}, "ground_state": {"method": "r²SCAN", "program": "our DFT code", "energy_above_hull_meV_per_atom": 54, "magnetic_order": "none"}, "notes_on_the_results": {"notes": ["Within 1.5 eV of the Fermi level the density of states, per eV and atom and averaged over about 0.1 eV, is highest (0.63) at the upper end of that range. Within 1.5 eV of the Fermi level it is lowest (0.14) at −0.05 eV."]}, "run_times": {"this_property": ["Our DFT code, r²SCAN single point with density of states, 2 runs (10 atoms, 256 k-points, 1,260-point k-mesh for the density of states): 33 to 36 s each on 16 vCPUs (AMD EPYC).", "Of these, the runs added for the analysis of the shells (methods run: r²SCAN) used 9.6 vCPU-minutes.", "Of these, the runs added for the analysis of the Fermi level (methods run: r²SCAN) used 8.8 vCPU-minutes.", "A calculation may also rest on runs that weren't added for it."]}}